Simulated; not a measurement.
{"formula": "RbGaHfBr6", "space_group": "P-31c", "property": "band gap", "method": {"name": "HSE06, without phonons or spin–orbit coupling, but for the values that name the coupling", "program": "dft", "known_error": "In our tests on 31 oxides and halides of Zn, Cd, Ga, In, Ge, Sn or Sb, HSE06's gap was nearly always narrower than the measured one, by 0.55 eV on average."}, "notes": ["HSE06's band edges were sought on its k-mesh, at points where the ground state's bands lie at or near their edges, and where its own levels pointed to a narrower gap. So a place that symmetry doesn't fix is usually taken from those bands, and is only rough.", "The change that spin–orbit coupling makes to the gap is from HSE06 made self-consistent with it.", "Coordinates of k are in the reciprocal axes of the conventional cell."], "structure": {"cell": {"a": 7.555, "c": 13.275}, "sites": [["Rb", "2b", 0, 0, 0], ["Ga", "2c", "1/3", "2/3", 0.25], ["Hf", "2d", "2/3", "1/3", 0.25], ["Br", "12i", 0.0434, 0.3936, 0.6359]], "relaxed_in": "r²SCAN+rVV10", "starting_structure": "a calculated one from the Alexandria database"}, "values": {"band_gap_eV": 3.54, "gap_type": "indirect, but nearly direct", "valence_top_at": "near k = (0.56, −0.28, 0.11)", "conduction_bottom_at": "near k = (0.17, 0.17, 0)", "least_direct_gap_eV": 3.56, "least_direct_gap_at": "near k = (0.39, −0.19, 0.11)", "band_gap_with_spin_orbit_eV": 3.41, "gap_type_with_spin_orbit": "indirect", "least_direct_gap_with_spin_orbit_eV": 3.46}, "ground_state": {"method": "r²SCAN+rVV10", "program": "dft", "energy_above_hull_meV_per_atom": 72, "band_gap_eV": 2.93, "band_gap_with_spin_orbit_eV": 2.79, "magnetic_order": "none"}, "notes_on_the_results": {"notes": ["At their nearest, the two edges' k-points lie 0.19 Å⁻¹ apart."]}, "run_times": {"this_property": ["HSE06 single point with band energies (18 atoms, 18 k-points, bands at 5 k-points): 48 s on 32 vCPUs (Intel Xeon).", "HSE06 single point with band energies (18 atoms, 12 k-points, bands at 5 k-points): 57 s on 16 vCPUs (Intel Xeon).", "HSE06+SOC single point with band energies (18 atoms, 12 k-points, bands at 5 k-points): 5.0 min on 32 vCPUs (Intel Xeon).", "Together these used 3.3 vCPU-hours."]}}